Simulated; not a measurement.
{"formula": "CaLa2SnO6", "space_group": "R-3", "property": "orbital make-up of the electronic states", "method": {"name": "r²SCAN, with Löwdin's projections of the states", "program": "our DFT code", "known_error": "In our tests on 61 crystals, our DFT code and VASP agreed within 0.05 eV on a centre and 1 point on a share nine times in ten, but another choice of orbitals often changes a share by 10 to 60% of itself, and typically moves a centre by 0.1 eV, or by 0.3 for an early metal's d and 0.7 for a metal's p."}, "notes": ["Our DFT code projects the states on free atoms' orbitals, made orthogonal by Löwdin's method, and our own script averages over energy, so counts and shares are approximate.", "A shell's centre is the mean energy of the middle 80% of its filled states, over all its element's atoms, and its marks are the means around their 10% and 90% points. Its count includes its share of the bonds, so a formally empty shell has one too.", "What a shell has below the lowest energy that is counted, as in the 2s bands of N, O and F, is left out, so its count can be short.", "Energies are from the valence-band top, and states are counted down to −12 eV, or −17 for Sn 5s. A shell may have gaps between its marks, so its centre is a mean and needn't be a level. Weight in a distant band can pull a mark far out, and the centre too.", "The shares of the highest filled and the lowest empty state are means over any states that are degenerate with them. Those within 0.3 eV can differ, since a flatter band nearby can outweigh that state.", "The rest of the states lies in shells that aren't named, such as most elements' outer s, or in no orbital, as between the atoms. At the lowest empty state it is so large that the named shells are a poor description. Most metals' empty p shells aren't projected on, so their neighbours' counts and shares take in part of that weight.", "The empty d shell of Ca is projected on for the shares, and not for the counts.", "The d shells of Ca and La are wide enough to take in part of the neighbours' states, so their weight in the filled states can be too high.", "The f shell of La is empty in the free atom, so its count is mixed in from other states, and its weight in the filled states depends much on the projection.", "r²SCAN puts the empty f levels of La too low, so their share of the lowest empty states can be too high.", "These states are calculated without spin–orbit coupling, which would split Sn 5p.", "The remaining notes are on the crystal's structure and ground state.", "The gap in r²SCAN is typically 20 to 30% too narrow, by our tests."], "values": {"filled_shells": {"La 5d": {"electrons_per_atom": 1.2, "centre_eV": -1.98, "lower_mark_eV": -3.6, "upper_mark_eV": -0.8}, "La 4f": {"electrons_per_atom": 0.2, "centre_eV": -1.26, "lower_mark_eV": -3.0, "upper_mark_eV": -0.5}, "Sn 5s": {"electrons_per_atom": 0.6, "centre_eV": -5.63, "lower_mark_eV": -7.3, "upper_mark_eV": -5.4}, "Sn 5p": {"electrons_per_atom": 0.8, "centre_eV": -3.23, "lower_mark_eV": -3.6, "upper_mark_eV": -2.5}, "O 2p": {"electrons_per_atom": 5.0, "centre_eV": -1.51, "lower_mark_eV": -3.5, "upper_mark_eV": -0.5}}, "shares_within_0.3_eV_of_the_valence_band_top_percent": {"O 2p": 92, "La 5d": 2, "La 4f": 1, "Ca 3d": 1, "the rest": 4}, "shares_within_0.3_eV_of_the_conduction_band_bottom_percent": {"La 4f": 64, "La 5d": 18, "Ca 3d": 4, "Sn 5s": 3, "O 2p": 3, "Sn 5p": 1, "the rest": 7}, "shares_of_the_highest_filled_state_percent": {"O 2p": 94, "La 5d": 1, "La 4f": 1, "the rest": 4}, "shares_of_the_lowest_empty_state_percent": {"La 4f": 18, "Sn 5s": 11, "O 2p": 10, "the rest": 61}}, "structure": {"cell": {"a": 5.954, "c": 14.149}, "sites": [["Ca", "3a", 0, 0, 0], ["La", "6c", 0, 0, 0.2634], ["Sn", "3b", 0, 0, 0.5], ["O", "18f", 0.0324, 0.4108, 0.2522]], "relaxed_in": "r²SCAN", "starting_structure": "a calculated one from the Materials Project"}, "ground_state": {"method": "r²SCAN", "program": "our DFT code", "energy_above_hull_meV_per_atom": 32, "magnetic_order": "none"}, "notes_on_the_results": {"notes": ["The remaining notes are on the crystal's structure and ground state.", "The crystal lies 32 meV per atom above another structure of this formula, one from our own calculations in space group P2_1/c."]}, "run_times": {"this_property": ["Our DFT code, r²SCAN single point with density of states, 2 runs (10 atoms, 5×5×5 k-mesh, 12×12×12 k-mesh for the density of states): 15 to 19 s each on 16 vCPUs (AMD EPYC).", "Of these, the runs added for the analysis of the shells (methods run: r²SCAN) used 5.1 vCPU-minutes.", "Of these, the runs added for the analysis of the band edges (methods run: r²SCAN) used 4.0 vCPU-minutes.", "A calculation may also rest on runs that weren't added for it."]}}